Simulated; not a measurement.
{"film": "amorphous In–Ga oxide (In:Ga = 1:2)", "defect": "one added H", "series": "Added H atoms in amorphous In–Ga oxide (In:Ga = 1:2), from site to site", "method": "Plane-wave PAW DFT in our DFT code, at the one k-point (¼, ¼, ¼) and at the film's own fixed lattice. r²SCAN found the structures, with the middle of a smooth cutoff at 330 eV in the searches and then at 540 eV. HSE06, DD-PBE0 and HISS are single points at those structures, at 510 eV. DD-PBE0 has 1/ε∞ = 0.284 of exact exchange, by the film's calculated ε∞, and HISS is a double range-separated hybrid. An even number of electrons was relaxed without spin, and then tested for a lower magnetic state in r²SCAN, but in the hybrids only at saddles with a narrow gap. \"HSE06, relaxed\" is no single point, but has each structure converged again in HSE06. At each charge DFT relaxed starting structures about the site, and for a full shell that stayed there a learned potential proposed more. The lowest form at the site was taken, which needn't be the lowest in the cell. Where hops were searched, it then settled, step by step, into any lower minimum that it reaches with its electrons kept, either over less than 0.2 eV or, if that minimum is no hop away, by a way no higher than its lowest hop. Values are for the settled form unless they say otherwise. H was searched throughout one sphere, of radius 3.5 Å about an O, so its forms lie at different places. At +1 it's a hydroxyl. At −1 it was searched as H⁻ on metal, and separately as a hydroxyl beside two electrons that metals trap within 4.2 Å of the H, and a level takes the lower of those in each method unless it says otherwise. That second search mostly began by drawing two metals together as the O between them made way. It had no learned potential, hops or settling, so how fast its form arises is unknown, and charge 0 wasn't started from it. A hop moves an O or H by over 1.5 Å to another site, or changes what an H is bonded to. It keeps any trapped electrons at every minimum and saddle on its way, and in r²SCAN has a barrier back of at least 0.15 eV. Its barrier is r²SCAN's highest saddle over the start, with no zero-point energy or correction for images. Where it has several, those within 0.1 eV of that one were tested too, and some lower ones, as where its prefactor is large. Its rate adds the waiting time over any of them that lengthens the wait by a quarter or more in some method. An untested one may still be the slowest. A rate is along that one way, and counts no time in any minimum but the start. A hop's end may fall further. A single hop may be undone, so these aren't the activation energies of diffusion. Climbing-image nudged elastic bands (NEBs) ran towards the likeliest neighbouring minima. A saddle was sought at each hump, and any that converged was relaxed down both sides, until saddles, or NEBs with no hump, joined the two ends, or a few rounds had run. The lowest hops found are given, with each sort of end in turn. Rates are from harmonic transition-state theory with quantum modes and no thermal expansion, times Skodje and Truhlar's tunnelling factor for a parabolic barrier. A prefactor is one saddle's rate divided by exp(−barrier/kT), so it includes the zero-point energy, which the barrier leaves out. Every method's rate has r²SCAN's prefactor, in which any other mode within 15 cm⁻¹ of zero counts as 15. The modes are the whole cell's, at the lower cutoff. Structures and charges are r²SCAN's. In, Ga and Zn count as bonded to O within 2.65, 2.35 and 2.5 Å, and to H within 2.45, 2.2 and 2.25. A bond to O is broken or made if it passes that by 0.15 Å on both sides. Coordinates are in Å from the O, the vacant site, the H or the middle of two H.", "film's_making": "The film is modelled by 8 cubic, periodic and stoichiometric cells of 180 atoms, with no surface and no hydrogen of their own. A learned potential cooled each from a melt, at 10 K/ps from 1,900 to 700 K, at no pressure. r²SCAN relaxed the cells to zero pressure, though a cube keeps a shear stress of about 1 GPa, and aged them: it put a vacancy (neutral, and +2) or a proton at each O, or a hydride beside each metal atom, relaxed, undid that and relaxed again, and kept any form that was over 0.04 eV lower with no O–O or metal–metal bond. A wider search can still find lower ones. A sputtered or ALD film isn't made so, and its structure may differ.", "known_errors": "At 34 sites r²SCAN's search was repeated with twice the effort and another seed. Of their 50 lowest barriers, 37 stayed within 0.05 eV. The rest moved by a median of 24%, and three several-fold, mostly as the defect began in another form. At the full cutoff and with opposite finite differences, 12 hops' r²SCAN prefactors moved by 0.08 of a decade (root mean square; 20%), but the harmonic approximation itself wasn't tested. Converged again in cells eight times as large, in r²SCAN at the lower cutoff, 61 barriers moved by 0.10 eV (root mean square; 12% of their mean), and most where the defect rearranges the film widely. Nine more had saddles whose filled level lay over r²SCAN's conduction edge or within 0.3 eV of it, and at least four of those ionised. Even with their electrons kept at the defect, the nine fell by 25% on average (17% in HSE06 at those structures), and two by over 75%. At the same structures, 31 r²SCAN barriers differed in VASP by 0.05 eV (root mean square; 6%). Against the RPA at the same structures, 36 barriers of defects with H were on average 12% lower in r²SCAN, and 7 to 8% in HSE06 and DD-PBE0, while HISS's scattered by 12%. For 24 of bare vacancies, the root mean square difference was 5% in HSE06 and DD-PBE0, 10% in r²SCAN and 14% in HISS. ", "lab_check": "We found no measurement of single hops in a film, or of H⁻'s, so only H⁺'s long-range diffusion was tested. For H⁺ in crystalline In₂O₃, HSE06's diffusivity at 450 °C was 6 times the measured one, within our bar of 30 times, but its activation energy was 44% (0.21 eV) too high, which misses our bar of 25%. In amorphous InGaZnO₄, HSE06's diffusivity (a geometric mean of eight cells) was off from four measured ones by a factor of 12 (from the logarithms' root mean square), within the bar of 30, being about 12 times too low at 100 °C and 19 times too high at 400. Its activation energy was 54% (0.44 eV) over the slope through those four, which misses the bar of 25%, and the other methods' were 46 to 68% over. The search was widened after the first comparison, in which HSE06 had a factor of 14 and 61%. The four are from one study, by way of a later paper's figure, of films rich in H whose ratio we took to be 1:1:1, and don't lie on one line: deuterium's slope up to 200 °C is 0.89 eV, and H's from 300 °C is 1.29. In crystalline ZnO, where we set no bar as measured slopes disagree, HSE06's diffusivity at 300 °C was about 85 times two measured ones, which traps may lower. Models of films' anneals and transistors' drift that were built on like calculations have missed their tests against measurements.", "cell": {"atoms": "In24 Ga48 O108", "side_Å": 13.1, "film's_density_g/cm³": 5.82}, "site": "cell 4, site 116, an O that was chosen at random, apart from its cell's others", "charges": [{"charge": "+1", "start": {"hydrogen_is": "a hydroxyl", "hydrogen": [{"nearest_O_Å": 0.971, "next_O_Å": 2.54, "between_those_O_Å": 2.97, "nearest_O's_metals": "Ga at 1.93 Å (5 O), In at 2.41 Å (7 O)", "Bader_charge_e": 0.59}]}, "search": "17 relaxations at neighbouring places, 21 NEBs and 23 saddles", "hops": [{"hop": "the proton moves to another O", "saddles_on_the_way": 1, "H_moves_Å": [2.23], "film's_change": {"furthest_move": "O by 0.70 Å", "move_over_0.5_Å": "1 O", "bonds_made": "1 In–O"}, "saddle": {"its_unstable_mode_moves_most": "H", "hydrogen": [{"nearest_O_Å": 1.158, "next_O_Å": 1.38, "between_those_O_Å": 2.44, "nearest_O's_metals": "Ga at 1.89 Å (4 O), Ga at 1.98 Å (5 O), In at 2.23 Å (7 O)", "Bader_charge_e": 0.62}], "atoms_within_3.5_Å_of_the_moving_H_xyz": "H 0.00 0.00 0.00; O -0.21 1.00 0.55; O -0.18 -1.36 -0.08; In -1.48 -0.54 1.54; Ga 1.15 1.25 1.97; Ga 0.86 -2.07 -1.45; Ga -0.99 2.54 -0.23; O 2.29 -0.79 -1.40; O 2.31 -0.15 1.67; O -2.91 0.31 -0.07; O -0.37 0.51 3.13; O -1.59 2.07 -1.88; O 1.25 1.69 -2.45; O 2.10 2.35 0.74; O -0.43 -2.07 2.74; Ga 1.76 0.05 -3.02", "imaginary_wavenumber_cm⁻¹": 990}, "end": {"hydrogen_is": "a hydroxyl", "hydrogen": [{"nearest_O_Å": 0.977, "next_O_Å": 2.39, "between_those_O_Å": 3.23, "nearest_O's_metals": "Ga at 1.93 Å (4 O), Ga at 2.06 Å (5 O), In at 2.28 Å (6 O)", "Bader_charge_e": 0.62}]}, "end_over_the_start_eV": {"r²SCAN": 0.36, "HSE06": 0.44, "DD-PBE0": 0.46, "HISS": 0.54, "HSE06, relaxed": 0.45}, "barrier_eV": {"r²SCAN": 0.86, "HSE06": 0.96, "DD-PBE0": 1.0, "HISS": 1.14, "HSE06, relaxed": 0.97}, "barrier's_range_across_methods": {"eV": 0.28, "percent_of_their_mean": 28}, "zero-point_change_eV": -0.15, "rates": {"100 °C": {"prefactor_THz": 490.0, "log10_of_the_rate_per_second": {"r²SCAN": 3.0, "HSE06": 1.7, "DD-PBE0": 1.2, "HISS": -0.7, "HSE06, relaxed": 1.5}, "range_in_decades": 3.7, "H's_rate_over_D's": 5.0}, "250 °C": {"prefactor_THz": 110.0, "log10_of_the_rate_per_second": {"r²SCAN": 5.7, "HSE06": 4.8, "DD-PBE0": 4.4, "HISS": 3.0, "HSE06, relaxed": 4.6}, "range_in_decades": 2.7, "H's_rate_over_D's": 3.1}, "400 °C": {"prefactor_THz": 50.0, "log10_of_the_rate_per_second": {"r²SCAN": 7.2, "HSE06": 6.5, "DD-PBE0": 6.2, "HISS": 5.2, "HSE06, relaxed": 6.4}, "range_in_decades": 2.1, "H's_rate_over_D's": 2.4}}}, {"hop": "the proton moves to another O", "saddles_on_the_way": 1, "H_moves_Å": [1.75], "film's_change": {"furthest_move": "Ga by 0.44 Å", "bonds_broken": "2 In–O and 1 Ga–O"}, "saddle": {"its_unstable_mode_moves_most": "H", "hydrogen": [{"nearest_O_Å": 1.258, "next_O_Å": 1.27, "between_those_O_Å": 2.47, "nearest_O's_metals": "Ga at 1.85 Å (4 O), In at 2.13 Å (5 O)", "Bader_charge_e": 0.61}], "atoms_within_3.5_Å_of_the_moving_H_xyz": "H 0.00 0.00 0.00; O 0.61 0.13 -1.09; O -0.18 -0.45 1.17; Ga 1.50 -1.22 0.84; Ga 2.12 1.16 -0.83; O -1.68 -1.79 -1.31; O 0.89 -2.65 -0.17; O 2.72 0.15 0.69; In -1.17 -2.59 0.53; In 0.18 -0.25 -3.14; In -0.77 0.60 3.18; O 1.72 2.84 -0.30; O -1.13 3.28 0.19; O -2.44 1.53 1.96", "imaginary_wavenumber_cm⁻¹": 1308}, "end": {"hydrogen_is": "a hydroxyl", "hydrogen": [{"nearest_O_Å": 0.97, "next_O_Å": 2.4, "between_those_O_Å": 3.07, "nearest_O's_metals": "Ga at 1.88 Å (4 O), In at 2.13 Å (5 O)", "Bader_charge_e": 0.62}]}, "end_over_the_start_eV": {"r²SCAN": 0.34, "HSE06": 0.24, "DD-PBE0": 0.23, "HISS": 0.14, "HSE06, relaxed": 0.22}, "barrier_eV": {"r²SCAN": 0.93, "HSE06": 0.89, "DD-PBE0": 0.91, "HISS": 0.94, "HSE06, relaxed": 0.89}, "barrier's_range_across_methods": {"eV": 0.05, "percent_of_their_mean": 6}, "zero-point_change_eV": -0.11, "rates": {"100 °C": {"prefactor_THz": 690.0, "log10_of_the_rate_per_second": {"r²SCAN": 2.2, "HSE06": 2.9, "DD-PBE0": 2.6, "HISS": 2.2, "HSE06, relaxed": 2.9}, "range_in_decades": 0.7, "H's_rate_over_D's": 8.6}, "250 °C": {"prefactor_THz": 120.0, "log10_of_the_rate_per_second": {"r²SCAN": 5.1, "HSE06": 5.5, "DD-PBE0": 5.3, "HISS": 5.0, "HSE06, relaxed": 5.5}, "range_in_decades": 0.5, "H's_rate_over_D's": 3.8}, "400 °C": {"prefactor_THz": 53.0, "log10_of_the_rate_per_second": {"r²SCAN": 6.7, "HSE06": 7.1, "DD-PBE0": 6.9, "HISS": 6.7, "HSE06, relaxed": 7.1}, "range_in_decades": 0.4, "H's_rate_over_D's": 2.8}}}, {"hop": "the proton moves to another O", "saddles_on_the_way": 1, "H_moves_Å": [1.65], "film's_change": {"furthest_move": "O by 0.78 Å", "move_over_0.5_Å": "1 O", "bonds_broken": "1 Ga–O", "bonds_made": "1 In–O"}, "saddle": {"its_unstable_mode_moves_most": "H", "hydrogen": [{"nearest_O_Å": 1.146, "next_O_Å": 1.37, "between_those_O_Å": 2.43, "nearest_O's_metals": "Ga at 1.92 Å (5 O), Ga at 2.08 Å (5 O), In at 2.33 Å (7 O)", "Bader_charge_e": 0.61}], "atoms_within_3.5_Å_of_the_moving_H_xyz": "H 0.00 0.00 0.00; O -0.89 0.64 0.34; O 0.90 -1.00 0.23; In 0.35 0.03 2.22; Ga -2.20 -0.76 0.28; O 1.32 1.81 1.59; Ga -1.66 1.87 -1.15; O -2.41 0.04 -1.53; O -1.55 -1.03 2.23; O 0.08 2.68 -1.12; Ga 2.40 -1.48 -0.76; O -1.88 -2.59 0.06; Ga 0.66 3.16 0.56; In -0.03 -3.24 -0.76; O 2.15 -0.70 -2.58", "imaginary_wavenumber_cm⁻¹": 792}, "end": {"hydrogen_is": "a hydroxyl", "hydrogen": [{"nearest_O_Å": 0.982, "next_O_Å": 1.88, "between_those_O_Å": 2.67, "nearest_O's_metals": "Ga at 1.91 Å (5 O), In at 2.24 Å (6 O), In at 2.48 Å (5 O)", "Bader_charge_e": 0.61}]}, "end_over_the_start_eV": {"r²SCAN": 0.91, "HSE06": 0.94, "DD-PBE0": 0.95, "HISS": 0.97, "HSE06, relaxed": 0.95}, "barrier_eV": {"r²SCAN": 1.18, "HSE06": 1.2, "DD-PBE0": 1.23, "HISS": 1.29, "HSE06, relaxed": 1.21}, "barrier's_range_across_methods": {"eV": 0.11, "percent_of_their_mean": 9}, "zero-point_change_eV": -0.13, "rates": {"100 °C": {"prefactor_THz": 780.0, "log10_of_the_rate_per_second": {"r²SCAN": -1.0, "HSE06": -1.4, "DD-PBE0": -1.7, "HISS": -2.5, "HSE06, relaxed": -1.5}, "range_in_decades": 1.5, "H's_rate_over_D's": 4.1}, "250 °C": {"prefactor_THz": 240.0, "log10_of_the_rate_per_second": {"r²SCAN": 3.1, "HSE06": 2.8, "DD-PBE0": 2.6, "HISS": 2.0, "HSE06, relaxed": 2.7}, "range_in_decades": 1.1, "H's_rate_over_D's": 2.8}, "400 °C": {"prefactor_THz": 130.0, "log10_of_the_rate_per_second": {"r²SCAN": 5.3, "HSE06": 5.1, "DD-PBE0": 4.9, "HISS": 4.5, "HSE06, relaxed": 5.0}, "range_in_decades": 0.8, "H's_rate_over_D's": 2.3}}}]}, {"charge": "−1", "start": {"hydrogen_is": "H on metal", "hydrogen": [{"nearest_O_Å": 2.279, "its_metals": "In at 1.81 Å (4 O), In at 1.86 Å (5 O)", "Bader_charge_e": -0.42}]}, "search": "40 relaxations at neighbouring places, 19 NEBs and 22 saddles", "hops": [{"hop": "from H on metal to a hydroxyl", "saddles_on_the_way": 2, "H_moves_Å": [1.12], "film's_change": {"furthest_move": "O by 0.86 Å", "move_over_0.5_Å": "2 O", "bonds_broken": "1 In–O and 2 Ga–O", "bonds_made": "2 Ga–O"}, "saddle": {"its_unstable_mode_moves_most": "H", "hydrogen": [{"nearest_O_Å": 1.294, "next_O_Å": 2.62, "between_those_O_Å": 2.78, "nearest_O's_metals": "Ga at 1.92 Å (4 O), Ga at 1.92 Å (4 O), Ga at 2.14 Å (5 O)", "Bader_charge_e": 0.03}], "atoms_within_3.5_Å_of_the_moving_H_xyz": "H 0.00 0.00 0.00; O 1.04 0.27 -0.72; In -1.86 0.76 0.30; In -0.52 -1.84 1.11; Ga 0.95 -1.40 -1.67; Ga 2.36 0.42 0.95; O -0.66 2.46 -0.57; Ga 0.77 1.97 -1.57; O 1.01 -2.58 -0.26; O 1.62 -0.87 2.11; O 1.52 2.13 1.09; O -2.01 0.40 -2.05; O -1.30 1.30 2.31; O -2.25 -1.95 -0.24; Ga -2.15 -1.42 -2.01; Ga 0.17 2.39 2.34; O -0.52 -2.16 -2.54", "imaginary_wavenumber_cm⁻¹": 1214}, "end": {"hydrogen_is": "a hydroxyl", "hydrogen": [{"nearest_O_Å": 1.003, "next_O_Å": 2.44, "between_those_O_Å": 2.76, "nearest_O's_metals": "Ga at 1.95 Å (4 O), Ga at 2.00 Å (4 O), Ga at 2.28 Å (5 O)", "Bader_charge_e": 0.47}], "trapped_electrons": {"of_the_highest_filled_level": "In with 4 O has 14% (and gains 0.55 e), In with 4 O has 12% (and gains 0.42 e)", "closest_of_those_metals": "In–In at 2.93 Å, against 3.43 in the perfect film"}}, "end_over_the_start_eV": {"r²SCAN": 0.59, "HSE06": 0.55, "DD-PBE0": 0.61, "HISS": 0.82, "HSE06, relaxed": 0.54}, "barrier_eV": {"r²SCAN": 0.86, "HSE06": 0.94, "DD-PBE0": 1.01, "HISS": 1.25, "HSE06, relaxed": 0.93}, "barrier's_range_across_methods": {"eV": 0.4, "percent_of_their_mean": 40}, "zero-point_change_eV": -0.12, "rates": {"100 °C": {"prefactor_THz": 3100.0, "log10_of_the_rate_per_second": {"r²SCAN": 3.9, "HSE06": 2.8, "DD-PBE0": 1.9, "HISS": -1.5, "HSE06, relaxed": 3.0}, "range_in_decades": 5.3, "H's_rate_over_D's": 3.2}, "250 °C": {"prefactor_THz": 1000.0, "log10_of_the_rate_per_second": {"r²SCAN": 6.7, "HSE06": 6.0, "DD-PBE0": 5.3, "HISS": 2.9, "HSE06, relaxed": 6.1}, "range_in_decades": 3.8, "H's_rate_over_D's": 2.2}, "400 °C": {"prefactor_THz": 650.0, "log10_of_the_rate_per_second": {"r²SCAN": 8.4, "HSE06": 7.8, "DD-PBE0": 7.3, "HISS": 5.4, "HSE06, relaxed": 7.9}, "range_in_decades": 3.0, "H's_rate_over_D's": 1.8}}, "notes": ["At the end, in r²SCAN, the highest filled level lies over the conduction edge or within 0.3 eV of it, so in a larger cell the band may take its electrons."]}, {"hop": "H moves among the metals", "saddles_on_the_way": 3, "H_moves_Å": [2.58], "film's_change": {"furthest_move": "O by 1.24 Å", "move_over_0.5_Å": "7 O and 1 Ga", "bonds_broken": "2 In–O and 2 Ga–O", "bonds_made": "2 In–O and 5 Ga–O"}, "saddle": {"its_unstable_mode_moves_most": "H", "hydrogen": [{"nearest_O_Å": 2.198, "its_metals": "In at 1.68 Å (3 O)", "Bader_charge_e": -0.29}], "atoms_within_3.5_Å_of_the_moving_H_xyz": "H 0.00 0.00 0.00; In -1.13 -1.00 0.73; O 0.79 1.66 -1.21; Ga 0.78 0.07 -2.16; O 1.54 0.54 1.68; O 1.24 -1.48 -1.33; O -2.55 -0.12 -0.67; Ga 2.10 1.77 0.39; In -2.02 2.16 -0.45; O -1.54 -0.21 2.63; O -1.30 2.37 1.49; O -0.74 -0.76 -2.94; Ga -2.37 -0.04 -2.56", "imaginary_wavenumber_cm⁻¹": 128}, "end": {"hydrogen_is": "H on metal", "hydrogen": [{"nearest_O_Å": 1.917, "its_metals": "In at 1.68 Å (3 O)", "Bader_charge_e": -0.23}]}, "end_over_the_start_eV": {"r²SCAN": 0.81, "HSE06": 1.02, "DD-PBE0": 1.09, "HISS": 1.36, "HSE06, relaxed": 1.01}, "barrier_eV": {"r²SCAN": 1.06, "HSE06": 1.22, "DD-PBE0": 1.28, "HISS": 1.51, "HSE06, relaxed": 1.22}, "barrier's_range_across_methods": {"eV": 0.45, "percent_of_their_mean": 36}, "zero-point_change_eV": -0.09, "rates": {"100 °C": {"prefactor_THz": 39.0, "log10_of_the_rate_per_second": {"r²SCAN": -0.7, "HSE06": -2.9, "DD-PBE0": -3.7, "HISS": -6.8, "HSE06, relaxed": -2.8}, "range_in_decades": 6.0, "H's_rate_over_D's": 1.1}, "250 °C": {"prefactor_THz": 26.0, "log10_of_the_rate_per_second": {"r²SCAN": 3.2, "HSE06": 1.6, "DD-PBE0": 1.1, "HISS": -1.1, "HSE06, relaxed": 1.7}, "range_in_decades": 4.3, "H's_rate_over_D's": 1.1}, "400 °C": {"prefactor_THz": 22.0, "log10_of_the_rate_per_second": {"r²SCAN": 5.4, "HSE06": 4.2, "DD-PBE0": 3.8, "HISS": 2.1, "HSE06, relaxed": 4.2}, "range_in_decades": 3.3, "H's_rate_over_D's": 1.1}}}]}], "note_on_the_runs": "A run of rough relaxations has up to four, with the time of all and the steps of the longest.", "run_times": ["rough r²SCAN relaxations of a search, in our DFT code, 16 runs (181 atoms): 77 to 488 s each on 8 vCPUs (AMD EPYC).", "rough r²SCAN bands, with their saddles and descents, in our DFT code, 40 runs (181 atoms): 216 to 2,287 s each on 8 vCPUs (AMD EPYC, Intel Xeon).", "r²SCAN saddle search and single point, in our DFT code, 5 runs (181 atoms): 243 to 1,063 s each on 8 vCPUs (AMD EPYC, Intel Xeon).", "single points in HSE06, DD-PBE0, HISS, with the search for lower states, in our DFT code, 7 runs (181 atoms): 41 to 51 s each on one H100.", "HSE06 saddle search and single point, in our DFT code, 5 runs (181 atoms): 33 to 42 s each on one H100.", "r²SCAN relaxation and single point, in our DFT code, 5 runs (181 atoms): 188 to 711 s each on 8 vCPUs (AMD EPYC, Intel Xeon).", "HSE06 relaxation and single point, in our DFT code, 5 runs (181 atoms): 25 to 30 s each on one H100.", "the whole cell's rough r²SCAN force constants, by finite differences, in our DFT code, 3 runs (181 atoms): 207 to 220 s each on one H100.", "single points in HSE06, DD-PBE0, HISS, with the search for lower states, in our DFT code, 3 runs (181 atoms): 765 to 2,239 s each on 16 vCPUs (AMD EPYC, Intel Xeon).", "the whole cell's rough r²SCAN force constants, by finite differences, in our DFT code, 4 runs (181 atoms): 11,717 to 29,374 s each on 4 vCPUs (AMD EPYC, Intel Xeon)."]}